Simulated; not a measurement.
{"material": "Al₃Sc(111) on C-ended WC(0001) (tungsten carbide structure)", "family": "metal films on ceramics with which they would react", "design": {"metal": "Al3Sc(111)", "substrate": "WC(0001):C"}, "interface": "Al₃Sc(111) on C-ended WC(0001) (tungsten carbide structure)", "metal_structure": "L1₂", "model": "A clean film on a clean face, at 0 K. It is strained to a common cell with at least six of its atoms to a layer, and never to a smaller one or a multiple of that, even where the two lattices match, so it usually meets the face at many different sites. The work of adhesion is the work to part them, or twice the metal's surface energy if that is less. The contact angle follows from it by the Young–Dupré equation.", "method": "r²SCAN+rVV10 with PAW at 450 eV, in the DFT code. The learned potential PET-MAD searched for the face's reconstruction and the film's placing, and DFT relaxed the lowest that it found, with the ceramic's lower half held and the film's outer layers rigid. There is no dipole correction. Each material's crystal and surface energy, and an insulator's band edges, were calculated once beforehand, and aren't among this design's timed runs.", "check_against_measurements": {"summary": "This method failed its check. On 45 pairs that would react, changes in the work of adhesion were 1.3 J/m² from those of liquid drops, mostly read at second hand, where 0.45 was allowed and predicting none gives 0.94. Under half of the large changes had the right sign. The drops' works were divided by 0.78, for temperature. A real drop lies on the products of its reaction, while this film lies on the unreacted crystal. The angle was not scored, and the height and any barrier are unchecked.", "properties": {}}, "known_limit": "The work to part is the strained film's, while the metal's surface energy is the unstrained one. The contact angle, the cap on the work of adhesion and any interface energy therefore mix the two, and may be biased where the strain changes the film's area by over 5%, as it does in this cell. The size of that bias wasn't calculated.", "warnings": ["The film is perfectly ordered, and none of its elements is let gather at a face. Its contact angle is only formal."], "caution": "Some of these results are doubtful; see the notes after them.", "work_of_adhesion_J_per_m2": 3.0, "work_to_part_J_per_m2": 6.58, "work_to_part_before_sides_relax_J_per_m2": 8.7, "work_to_part_by_PET_MAD_J_per_m2": 6.62, "given_back_as_sides_relax_J_per_m2": {"film": 0.71, "ceramic": 1.41}, "contact_angle_degrees": 0, "metal_surface_energy_J_per_m2": 1.5, "ceramic_surface_energy_mean_of_both_faces_J_per_m2": 5.39, "first_layer_above_highest_ceramic_atom_angstrom": 1.1, "first_layer_to_nearest_ceramic_atom": {"Al–W": {"least_angstrom": 2.89, "mean_angstrom": 2.94, "film_atoms": 9, "film_atoms_near_the_least": 9, "near_means_within_angstrom": 0.35}, "Al–C": {"least_angstrom": 1.93, "mean_angstrom": 1.98, "film_atoms": 9, "film_atoms_near_the_least": 9, "near_means_within_angstrom": 0.35}, "Sc–W": {"least_angstrom": 3.04, "mean_angstrom": 3.08, "film_atoms": 3, "film_atoms_near_the_least": 3, "near_means_within_angstrom": 0.35}, "Sc–C": {"least_angstrom": 2.1, "mean_angstrom": 2.12, "film_atoms": 3, "film_atoms_near_the_least": 3, "near_means_within_angstrom": 0.35}}, "in_the_top_angstrom_of_a_cell_of_the_bare_face": "1 C", "area_angstrom2": 95.1, "film_principal_strains": [0.0488, 0.0488], "angle_as_laid_between_film_shortest_in_plane_bond_and_face_shortest_repeat_degrees": 16.1, "k_mesh": [3, 3, 1], "crystals": ["Al₃Sc is indexed in Pm-3m, with a = 4.079 Å, as DFT relaxed it. It started from the Materials Project's entry mp-2121, which PET-MAD relaxed first."], "structure_relaxed_by_PET_MAD": {"cell_angstrom": [[-7.267, -7.552, 0.0], [2.907, -10.069, 0.0], [0.0, 0.0, 26.451]], "elements": ["W", "W", "W", "W", "W", "W", "W", "W", "W", "W", "W", "W", "W", "C", "C", "C", "C", "C", "C", "C", "C", "C", "C", "C", "C", "C", "W", "W", "W", "W", "W", "W", "W", "W", "W", "W", "W", "W", "W", "C", "C", "C", "C", "C", "C", "C", "C", "C", "C", "C", "C", "C", "W", "W", "W", "W", "W", "W", "W", "W", "W", "W", "W", "W", "W", "C", "C", "C", "C", "C", "C", "C", "C", "C", "C", "C", "C", "C", "Al", "Al", "Al", "Al", "Al", "Al", "Al", "Al", "Al", "Sc", "Sc", "Sc", "Al", "Al", "Al", "Al", "Al", "Al", "Al", "Al", "Al", "Sc", "Sc", "Sc", "Al", "Al", "Al", "Al", "Al", "Al", "Al", "Al", "Al", "Sc", "Sc", "Sc", "Al", "Al", "Al", "Al", "Al", "Al", "Al", "Al", "Al", "Sc", "Sc", "Sc"], "positions_angstrom": [[-2.907, -15.104, 5.5], [-4.36, -12.587, 5.5], [-5.814, -10.07, 5.5], [-1.454, -12.587, 5.5], [-2.907, -10.07, 5.5], [-4.36, -7.552, 5.5], [-0.0, -10.07, 5.5], [-1.454, -7.552, 5.5], [-2.907, -5.035, 5.5], [1.453, -7.552, 5.5], [-0.0, -5.035, 5.5], [-1.454, -2.518, 5.5], [-0.0, -0.0, 5.5], [-2.907, -13.426, 6.859], [-4.36, -10.908, 6.859], [-5.814, -8.391, 6.859], [-1.454, -10.908, 6.859], [-2.907, -8.391, 6.859], [-4.36, -5.874, 6.859], [-0.0, -8.391, 6.859], [-1.454, -5.874, 6.859], [-2.907, -3.357, 6.859], [1.453, -5.874, 6.859], [-0.0, -3.357, 6.859], [1.453, -10.908, 6.859], [-4.36, -15.943, 6.859], [-2.907, -15.104, 8.296], [-4.36, -12.586, 8.296], [-5.813, -10.069, 8.296], [-1.453, -12.586, 8.296], [-2.907, -10.069, 8.296], [-4.36, -7.552, 8.296], [0.0, -10.069, 8.296], [-1.453, -7.552, 8.296], [-2.907, -5.034, 8.296], [1.453, -7.552, 8.296], [0.0, -5.034, 8.296], [-1.453, -2.517, 8.296], [0.0, 0.0, 8.296], [-2.908, -13.425, 9.707], [-4.36, -10.903, 9.712], [-5.817, -8.398, 9.707], [-1.454, -10.905, 9.705], [-2.899, -8.39, 9.708], [-4.363, -5.864, 9.707], [-0.0, -8.388, 9.708], [-1.458, -5.879, 9.71], [-2.9, -3.365, 9.712], [1.456, -5.868, 9.696], [0.003, -3.353, 9.713], [1.454, -10.911, 9.709], [-4.358, -15.944, 9.707], [-2.926, -15.087, 11.19], [-4.358, -12.578, 11.177], [-5.816, -10.066, 11.182], [-1.436, -12.592, 11.151], [-2.904, -10.061, 11.168], [-4.366, -7.55, 11.137], [-0.001, -10.06, 11.157], [-1.448, -7.556, 11.167], [-2.906, -5.034, 11.177], [1.476, -7.537, 11.17], [-0.017, -5.036, 11.142], [-1.443, -2.519, 11.177], [2.903, -10.083, 11.161], [-2.924, -13.396, 12.46], [-4.348, -10.877, 12.559], [-5.791, -8.377, 12.512], [-1.46, -10.916, 12.466], [-2.938, -8.364, 12.519], [-4.381, -5.904, 12.472], [0.052, -8.347, 12.504], [-1.43, -5.905, 12.575], [-2.88, -3.39, 12.538], [1.457, -5.868, 12.426], [0.001, -3.394, 12.504], [1.451, -10.888, 12.499], [-4.391, -15.926, 12.48], [-5.775, -16.746, 13.658], [-10.24, -14.247, 13.664], [-5.759, -11.825, 13.599], [-7.121, -14.186, 13.692], [-7.256, -19.321, 13.607], [-4.369, -9.186, 13.737], [-3.023, -16.727, 13.634], [-8.665, -11.808, 13.717], [-10.173, -19.33, 13.612], [-8.673, -16.765, 13.793], [-1.576, -14.303, 13.809], [-7.257, -9.252, 13.889], [-10.08, -16.521, 16.261], [-4.062, -14.738, 16.198], [-8.612, -10.52, 16.217], [-9.337, -13.389, 16.095], [-3.519, -11.931, 16.224], [-4.854, -17.625, 16.227], [-7.031, -15.599, 16.131], [-8.589, -21.41, 16.521], [-5.619, -9.786, 16.248], [-4.848, -6.792, 16.281], [-6.45, -12.684, 16.279], [-7.848, -18.525, 16.323], [-7.576, -13.935, 18.596], [-9.029, -19.809, 18.596], [-6.123, -8.062, 18.596], [-8.303, -16.872, 18.596], [-2.489, -15.194, 18.596], [-6.849, -10.998, 18.596], [-10.483, -14.774, 18.596], [-4.669, -13.096, 18.596], [-6.123, -18.97, 18.596], [-5.396, -16.033, 18.596], [-9.756, -11.838, 18.596], [-3.943, -10.159, 18.596], [-6.607, -17.292, 20.951], [-10.967, -13.096, 20.951], [-5.154, -11.418, 20.951], [-5.88, -14.355, 20.951], [-7.334, -20.228, 20.951], [-4.427, -8.481, 20.951], [-3.7, -16.452, 20.951], [-8.06, -12.257, 20.951], [-9.514, -18.131, 20.951], [-8.787, -15.194, 20.951], [-2.974, -13.516, 20.951], [-7.334, -9.32, 20.951]]}, "structure_relaxed_by_DFT": {"cell_angstrom": [[-7.267, -7.552, 0.0], [2.907, -10.069, 0.0], [0.0, 0.0, 26.451]], "elements": ["W", "W", "W", "W", "W", "W", "W", "W", "W", "W", "W", "W", "W", "C", "C", "C", "C", "C", "C", "C", "C", "C", "C", "C", "C", "C", "W", "W", "W", "W", "W", "W", "W", "W", "W", "W", "W", "W", "W", "C", "C", "C", "C", "C", "C", "C", "C", "C", "C", "C", "C", "C", "W", "W", "W", "W", "W", "W", "W", "W", "W", "W", "W", "W", "W", "C", "C", "C", "C", "C", "C", "C", "C", "C", "C", "C", "C", "C", "Al", "Al", "Al", "Al", "Al", "Al", "Al", "Al", "Al", "Sc", "Sc", "Sc", "Al", "Al", "Al", "Al", "Al", "Al", "Al", "Al", "Al", "Sc", "Sc", "Sc", "Al", "Al", "Al", "Al", "Al", "Al", "Al", "Al", "Al", "Sc", "Sc", "Sc", "Al", "Al", "Al", "Al", "Al", "Al", "Al", "Al", "Al", "Sc", "Sc", "Sc"], "positions_angstrom": [[-2.907, -15.104, 5.5], [-4.36, -12.587, 5.5], [-5.814, -10.07, 5.5], [-1.454, -12.587, 5.5], [-2.907, -10.07, 5.5], [-4.36, -7.552, 5.5], [-0.0, -10.07, 5.5], [-1.454, -7.552, 5.5], [-2.907, -5.035, 5.5], [1.453, -7.552, 5.5], [-0.0, -5.035, 5.5], [-1.454, -2.518, 5.5], [-0.0, -0.0, 5.5], [-2.907, -13.426, 6.859], [-4.36, -10.908, 6.859], [-5.814, -8.391, 6.859], [-1.454, -10.908, 6.859], [-2.907, -8.391, 6.859], [-4.36, -5.874, 6.859], [-0.0, -8.391, 6.859], [-1.454, -5.874, 6.859], [-2.907, -3.357, 6.859], [1.453, -5.874, 6.859], [-0.0, -3.357, 6.859], [1.453, -10.908, 6.859], [-4.36, -15.943, 6.859], [-2.907, -15.104, 8.296], [-4.36, -12.586, 8.296], [-5.813, -10.069, 8.296], [-1.453, -12.586, 8.296], [-2.907, -10.069, 8.296], [-4.36, -7.552, 8.296], [0.0, -10.069, 8.296], [-1.453, -7.552, 8.296], [-2.907, -5.034, 8.296], [1.453, -7.552, 8.296], [0.0, -5.034, 8.296], [-1.453, -2.517, 8.296], [0.0, 0.0, 8.296], [-2.908, -13.423, 9.69], [-4.358, -10.901, 9.688], [-5.815, -8.394, 9.684], [-1.455, -10.905, 9.684], [-2.902, -8.391, 9.69], [-4.364, -5.865, 9.682], [0.001, -8.388, 9.688], [-1.458, -5.878, 9.685], [-2.902, -3.362, 9.69], [1.458, -5.869, 9.678], [0.004, -3.351, 9.69], [1.451, -10.909, 9.687], [-4.361, -15.943, 9.682], [-2.927, -15.087, 11.15], [-4.358, -12.584, 11.138], [-5.815, -10.065, 11.137], [-1.441, -12.594, 11.12], [-2.902, -10.059, 11.125], [-4.367, -7.546, 11.115], [-0.003, -10.059, 11.126], [-1.448, -7.554, 11.129], [-2.912, -5.034, 11.13], [1.476, -7.535, 11.138], [-0.008, -5.036, 11.113], [-1.442, -2.517, 11.138], [2.903, -10.081, 11.12], [-2.929, -13.41, 12.43], [-4.349, -10.883, 12.52], [-5.799, -8.371, 12.464], [-1.459, -10.919, 12.43], [-2.933, -8.365, 12.466], [-4.38, -5.895, 12.43], [0.038, -8.354, 12.464], [-1.438, -5.895, 12.502], [-2.886, -3.382, 12.492], [1.468, -5.866, 12.405], [0.012, -3.395, 12.462], [1.456, -10.893, 12.465], [-4.395, -15.93, 12.448], [-5.783, -16.754, 13.592], [-10.222, -14.242, 13.586], [-5.748, -11.825, 13.557], [-7.144, -14.2, 13.596], [-7.258, -19.319, 13.536], [-4.37, -9.182, 13.629], [-3.014, -16.718, 13.55], [-8.666, -11.81, 13.619], [-10.172, -19.336, 13.541], [-8.692, -16.77, 13.731], [-1.562, -14.301, 13.749], [-7.248, -9.256, 13.797], [-10.057, -16.56, 16.262], [-4.082, -14.807, 16.121], [-8.599, -10.571, 16.181], [-9.337, -13.428, 16.087], [-3.516, -11.966, 16.18], [-4.867, -17.687, 16.201], [-7.072, -15.658, 16.108], [-8.617, -21.479, 16.48], [-5.634, -9.828, 16.22], [-4.86, -6.873, 16.191], [-6.428, -12.724, 16.189], [-7.847, -18.602, 16.232], [-7.584, -13.968, 18.545], [-9.037, -19.841, 18.545], [-6.131, -8.094, 18.545], [-8.311, -16.904, 18.545], [-2.497, -15.226, 18.545], [-6.857, -11.031, 18.545], [-10.491, -14.807, 18.545], [-4.677, -13.128, 18.545], [-6.131, -19.002, 18.545], [-5.404, -16.065, 18.545], [-9.764, -11.87, 18.545], [-3.951, -10.192, 18.545], [-6.615, -17.324, 20.9], [-10.975, -13.128, 20.9], [-5.162, -11.45, 20.9], [-5.888, -14.387, 20.9], [-7.342, -20.261, 20.9], [-4.435, -8.513, 20.9], [-3.708, -16.485, 20.9], [-8.068, -12.289, 20.9], [-9.522, -18.163, 20.9], [-8.795, -15.226, 20.9], [-2.982, -13.548, 20.9], [-7.342, -9.352, 20.9]]}, "work_of_adhesion_is_capped": "The calculated work to part is larger than the metal's own work of cohesion, so the work of adhesion is the latter. The work to part is the interface's, and a margin of under about 0.1 J/m² doesn't settle which would break first.", "notes_on_the_results": {"warnings": ["The first layer's atoms have moved sideways against one another by 1.0 Å in rms, so that layer has turned or rearranged under the rest of the film, and the results are for that structure. In PET-MAD this placing takes 6.62 J/m² to part, against a median of 6.62 for all 16.", "The ceramic's top, from which the height is taken, is at its highest C, and 0.25 Å above the bare face's. Of the atoms in its outer 1 Å, 13 of 13 C have risen by 0.13 to 0.25 Å.", "Relaxed from where they part, the two sides would give 6.72 J/m². The work to part is less, since a side lies lower when it's relaxed as it was first made.", "By PET-MAD's energies of known phases, these two would react, by 0.05 eV an atom. This is their contact before any new phase has grown."]}, "run_times": ["search of a film's placings with PET-MAD (126 atoms): 240 s on 16 vCPUs (AMD EPYC).", "r²SCAN+rVV10 relaxation of a slab, 7 runs (48 to 126 atoms): 65 to 1,453 s each on 16 vCPUs (Intel Xeon)."]}